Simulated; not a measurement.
{"property": "hyperfine couplings of a paramagnetic defect, as ESR and ENDOR would see them", "host": "monoclinic ZrO₂", "formula": "ZrO2", "defect": "Zn on a site of Zr", "symbol": "Zn_Zr", "charge": -1, "spin_S": "1/2", "method": "Every coupling is calculated by DFT, and not measured, in the plane-wave PAW program VASP 6.6.1 (a patched build), with the tensors as in Szász, Hornos, Marsman and Gali (Phys. Rev. B 88, 075202). Each is under its method's name: the screened hybrid HSE06; DD-PBE0, an unscreened hybrid with a share of 1/ε∞ = 0.206 of exact exchange (with ε∞ from r²SCAN in our DFT code); the meta-GGA r²SCAN; or the GGA PBEsol. With less exact exchange a trapped carrier tends to spread further. The cell has 144 sites, on r²SCAN's lattice from our DFT code, with the Γ point alone, a cutoff of 400 eV and the PAW files O, Zn_GW and Zr_sv_GW. The starting structure and the spin came from an earlier search over sites, shapes and spins, in r²SCAN and HSE06 in our DFT code. HSE06 relaxed it at that spin, aiming at forces under 0.05 eV/Å. Each method was then made self-consistent at that one structure and spin, from HSE06's orbitals. The contact term includes VASP's perturbative term for the core's polarisation at O, which VASP finds with a GGA's potential in every method. It leaves out the frozen core's polarisation at Zn and Zr. The calculation is scalar-relativistic, with no spin–orbit coupling, and so has no g shift and no orbital term. It has no vibrations either. Nuclear spins, moments and abundances are from EasySpin's table, after Stone (IAEA INDC(NDS)-0658 and 0650). For Zn the quadrupole moment is from Stone's later table (INDC(NDS)-0833).", "lab_check": "For nuclei other than transition-metal guests' own, the method passed its check against 73 measured couplings of 45 centres: HSE06's median error in a coupling's size was 7%, with 65 within 30%. DD-PBE0's was 7%, r²SCAN's 10% and PBEsol's 19%. HSE06's median error in 16 measured quadrupole couplings' sizes was 8%, and 58 of 71 centres had the point group of their source's model. Signs weren't checked, and many of the measured values were read from abstracts or from others' tables. Another 8 measured centres have no finished calculation.", "known_error": "In tests in HSE06 on a few centres, the largest coupling of the atom with the most spin changed by up to 7% in a cell twice as large (5 centres, in SiC, AlN, Si₃N₄ and HfO₂), by up to 3% with a higher cutoff and finer grids (9 centres), and by under 1% when relaxed further (10). In the first two of those tests, weaker couplings changed by up to 11% and 6%. All of those were at the Γ point. For five more centres in smaller cells of InGaZnO₄, In₂O₃ and ZnO, three of them at a mean-value point, the higher cutoff and finer grids changed none by over 4%. In narrower gaps the spin reaches further, and the errors are larger: for Se⁺ in Si, in PBEsol, 512 sites on a mesh changed the nearest Si's coupling by about 20%, and a weaker one by over a factor of two. Each PAW file was tested on a few small radicals or free ions, against all-electron X2C in PySCF in the same functional, with the coupling's operator by our own code. Each isotope below has VASP's error in a for the worst test with s-like spin, and for the worst with pure p or d spin, whose a comes from polarisation alone, where there was such a test. Those errors are percentages of the all-electron HSE06 value, and a positive one lies on the side away from zero. With p or d spin, much of r²SCAN's and PBEsol's difference from HSE06 in a is this error in the core's treatment, so b and the atoms' spins compare the functionals more fairly. The field gradients weren't tested in that way. Quadrupole couplings of B, Zn, Ga, Ge and In may be somewhat off. Searching 47 defects again, with three times the random moves, found a state that was over 0.1 eV lower at 5 of their 154 stable charges (3%), all in oxides.", "definitions": "Couplings are for H = S·A·I, with the state's whole spin S, and include the sign of the isotope's magnetic moment. The isotropic part a is the contact term. The axial part b is half of the dipolar principal value of largest size, so an axial tensor has a + 2b along its axis and a − b across it. At g = 2, 28.0 MHz splits a line by 1 mT. Vzz is the electric field gradient's principal value of largest size, and η is |Vxx − Vyy|/|Vzz|. In the methods other than HSE06, b and Vzz are from the principal values whose axes lie nearest to HSE06's. An atom's spin is the net spin, in electrons, of all the space that is nearer to it than to any other atom, so a vacancy's is shared among its neighbours. The parts by angular momentum are those within its PAW sphere, which misses much of a diffuse orbital and can take in some of a neighbour's. Places are in Å from the defect's middle. They and the axes are in the Cartesian frame of the primitive cell below. A small v is a vacancy.", "notes": ["In the search this charge was never the lowest, at any Fermi level in the gap, so it would be seen only out of equilibrium, as after light or irradiation.", "A small a of Zr is rough, and wasn't used in finding the point group. The couplings were calculated with VASP's fine grid doubled. "], "structure_in_HSE06": {"in_words": "One Zn lies on a 7-fold site of Zr, with 7 O at 2.00 to 2.60 Å.", "atoms_as_element_x_y_z_spin": ["Zn 0.00 0.00 0.00 0.00", "O -1.65 -0.99 -0.55 0.03", "O -1.07 1.63 0.56 0.01", "O 0.80 -1.37 1.29 0.00", "O 1.59 1.25 -1.18 0.04", "O 1.33 1.25 1.60 0.00", "O 1.26 -1.54 -1.41 0.00", "O -0.68 0.78 -2.38 0.76"]}, "spin_on_all_atoms_by_element": {"HSE06": {"O": 1.03, "Zn": 0.0, "Zr": -0.03}, "DD-PBE0": {"O": 1.03, "Zn": 0.01, "Zr": -0.03}, "r²SCAN": {"O": 1.03, "Zn": 0.01, "Zr": -0.03}, "PBEsol": {"O": 1.01, "Zn": 0.01, "Zr": -0.03}}, "isotopes": {"⁶⁷Zn": {"I": "5/2", "γ/2π_MHz/T": 2.669, "Q_barn": 0.122, "natural_abundance_percent": 4.1, "tests_on_radicals": {"with s-like spin": {"all_electron_a_in_HSE06_MHz": 577, "VASP's_error_percent": {"HSE06": -2, "r²SCAN": -1, "PBEsol": 0}}, "VASP's_error_in_b_in_HSE06_percent": 3}}, "¹⁷O": {"I": "5/2", "γ/2π_MHz/T": -5.774, "Q_barn": -0.0256, "natural_abundance_percent": 0.038, "tests_on_radicals": {"with s-like spin": {"all_electron_a_in_HSE06_MHz": -275, "VASP's_error_percent": {"HSE06": 3, "r²SCAN": 15, "PBEsol": 6}}, "with pure p spin": {"all_electron_a_in_HSE06_MHz": -58.8, "VASP's_error_percent": {"HSE06": 5, "r²SCAN": 69, "PBEsol": 19}}, "VASP's_error_in_b_in_HSE06_percent": 2}}, "⁹¹Zr": {"I": "5/2", "γ/2π_MHz/T": -3.975, "Q_barn": -0.176, "natural_abundance_percent": 11.22, "tests_on_radicals": {"with pure d spin": {"all_electron_a_in_HSE06_MHz": 241, "VASP's_error_percent": {"HSE06": 16, "r²SCAN": 58}}, "with s-like spin": {"all_electron_a_in_HSE06_MHz": -255, "VASP's_error_percent": {"HSE06": -12, "r²SCAN": -9, "PBEsol": -10}}, "VASP's_error_in_b_in_HSE06_percent": 0}}}, "about_the_shells": "No symmetry was imposed on the runs. The approximate point group has those of the crystal's operations that keep the nearby atoms within 0.07 Å (0.2 Å in a flexible network, if its bonds match), and the main spins and their couplings within 15%, in HSE06 or on a mesh if one was run. Spins and tensors are averaged over it, since the supercell and its k-point often have less symmetry than the defect. Where they split like nuclei by more than that, the group found is too low. A shell is the nuclei of one element that lie about as far from the defect's middle and whose principal values match within about 5% of the largest, by symmetry or by chance. Its values are their mean, and its place, neighbours and axis are those of one of them. Only the defect's own atoms, those with the most spin and the most strongly coupled are given, and none that lies nearly as close to the defect's image in the next cell. The values are for one frozen structure, whose spin can be gathered on fewer atoms than ESR finds. A real centre that hops or tunnels between like distortions shows their average, and one on another of the host's sites may differ.", "approximate_point_group": "C1", "shells": [{"nucleus": "⁶⁷Zn", "count": 1, "role": "the defect's own", "place_Å": "0.00 0.00 0.00", "from_the_nearest_atom_with_the_most_spin_Å": 2.6, "neighbours": "3 O at 2.00 to 2.05 Å", "spin_on_each_atom": {"HSE06": 0.004, "DD-PBE0": 0.005, "r²SCAN": 0.008, "PBEsol": 0.013}, "spin_in_its_sphere_in_HSE06": {"s": -0.003, "p": -0.002, "d": 0.008}, "isotropic_a_MHz": {"HSE06": -12.5, "DD-PBE0": -12.3, "r²SCAN": -12.8, "PBEsol": -8.61}, "axial_b_MHz": {"HSE06": 0.96, "DD-PBE0": 1.01, "r²SCAN": 1.29, "PBEsol": 1.37}, "principal_values_in_HSE06_MHz": [-14.2, -12.7, -10.5], "axis_of_b_in_HSE06": "0.21 -0.36 0.91", "quadrupole_coupling_eQVzz/h_MHz": {"HSE06": 18.4, "DD-PBE0": 18.4, "r²SCAN": 18.2, "PBEsol": 17.7}, "η_in_HSE06": 0.32}, {"nucleus": "¹⁷O", "count": 1, "role": "the one with the most spin in HSE06", "place_Å": "-0.68 0.78 -2.38", "neighbours": "2 Zr at 2.08 to 2.13 Å and 1 O at 2.39 Å", "spin_on_each_atom": {"HSE06": 0.762, "DD-PBE0": 0.74, "r²SCAN": 0.693, "PBEsol": 0.583}, "spin_in_its_sphere_in_HSE06": {"s": 0.011, "p": 0.628}, "isotropic_a_MHz": {"HSE06": -43.2, "DD-PBE0": -39.0, "r²SCAN": -83.9, "PBEsol": -23.3}, "core's_part_of_a_in_HSE06_MHz": 99.9, "axial_b_MHz": {"HSE06": -116, "DD-PBE0": -113, "r²SCAN": -107, "PBEsol": -87.6}, "principal_values_in_HSE06_MHz": [-275, 73.9, 71.9], "axis_of_b_in_HSE06": "0.20 -0.17 0.96", "quadrupole_coupling_eQVzz/h_MHz": {"HSE06": -13.5, "DD-PBE0": -13.0, "r²SCAN": -12.0, "PBEsol": -9.66}, "η_in_HSE06": 0.25}, {"nucleus": "¹⁷O", "count": 1, "place_Å": "-0.28 1.56 -4.60", "from_the_nearest_atom_with_the_most_spin_Å": 2.39, "neighbours": "3 Zr at 2.07 to 2.18 Å", "spin_on_each_atom": {"HSE06": 0.163, "DD-PBE0": 0.173, "r²SCAN": 0.186, "PBEsol": 0.213}, "spin_in_its_sphere_in_HSE06": {"s": 0.005, "p": 0.143}, "isotropic_a_MHz": {"HSE06": -31.2, "DD-PBE0": -29.6, "r²SCAN": -38.5, "PBEsol": -20.9}, "core's_part_of_a_in_HSE06_MHz": 23.3, "axial_b_MHz": {"HSE06": -27.4, "DD-PBE0": -28.9, "r²SCAN": -30.5, "PBEsol": -32.9}, "principal_values_in_HSE06_MHz": [-86.1, -4.13, -3.48], "axis_of_b_in_HSE06": "-0.31 -0.47 0.83", "quadrupole_coupling_eQVzz/h_MHz": {"HSE06": -2.17, "DD-PBE0": -2.38, "r²SCAN": -2.63, "PBEsol": -3.04}, "η_in_HSE06": 0.46}, {"nucleus": "¹⁷O", "count": 1, "place_Å": "1.59 1.25 -1.18", "from_the_nearest_atom_with_the_most_spin_Å": 2.61, "neighbours": "3 Zr at 2.15 to 2.24 Å and 1 Zn at 2.34 Å", "spin_on_each_atom": {"HSE06": 0.039, "DD-PBE0": 0.041, "r²SCAN": 0.047, "PBEsol": 0.053}, "spin_in_its_sphere_in_HSE06": {"s": 0.001, "p": 0.036}, "isotropic_a_MHz": {"HSE06": -7.95, "DD-PBE0": -7.37, "r²SCAN": -9.13, "PBEsol": -5.11}, "core's_part_of_a_in_HSE06_MHz": 5.81, "axial_b_MHz": {"HSE06": -7.02, "DD-PBE0": -7.27, "r²SCAN": -7.98, "PBEsol": -8.45}, "principal_values_in_HSE06_MHz": [-22.0, -1.13, -0.72], "axis_of_b_in_HSE06": "0.98 0.19 0.10", "quadrupole_coupling_eQVzz/h_MHz": {"HSE06": -0.96, "DD-PBE0": -1.01, "r²SCAN": -1.19, "PBEsol": -1.23}, "η_in_HSE06": 0.49}, {"nucleus": "¹⁷O", "count": 1, "place_Å": "-1.65 -0.99 -0.55", "from_the_nearest_atom_with_the_most_spin_Å": 2.72, "neighbours": "1 Zn at 2.00 Å and 2 Zr at 2.02 to 2.08 Å", "spin_on_each_atom": {"HSE06": 0.033, "DD-PBE0": 0.035, "r²SCAN": 0.041, "PBEsol": 0.049}, "spin_in_its_sphere_in_HSE06": {"s": 0.001, "p": 0.031}, "isotropic_a_MHz": {"HSE06": -9.6, "DD-PBE0": -9.29, "r²SCAN": -11.6, "PBEsol": -9.04}, "core's_part_of_a_in_HSE06_MHz": 4.91, "axial_b_MHz": {"HSE06": -5.97, "DD-PBE0": -6.22, "r²SCAN": -7.02, "PBEsol": -7.81}, "principal_values_in_HSE06_MHz": [-21.5, -3.65, -3.59], "axis_of_b_in_HSE06": "0.58 0.69 -0.43", "quadrupole_coupling_eQVzz/h_MHz": {"HSE06": -1.84, "DD-PBE0": -1.86, "r²SCAN": -1.86, "PBEsol": -2.04}, "η_in_HSE06": 0.72}, {"nucleus": "⁹¹Zr", "count": 1, "place_Å": "0.62 2.35 -2.78", "from_the_nearest_atom_with_the_most_spin_Å": 2.08, "neighbours": "7 O at 2.08 to 2.20 Å", "spin_on_each_atom": {"HSE06": -0.019, "DD-PBE0": -0.018, "r²SCAN": -0.018, "PBEsol": -0.015}, "spin_in_its_sphere_in_HSE06": {"s": -0.003, "p": -0.001, "d": -0.014}, "isotropic_a_MHz": {"HSE06": 13.4, "DD-PBE0": 12.6, "r²SCAN": 12.9, "PBEsol": 10.4}, "axial_b_MHz": {"HSE06": -0.45, "DD-PBE0": -0.42, "r²SCAN": -0.45, "PBEsol": -0.32}, "principal_values_in_HSE06_MHz": [14.2, 13.5, 12.5], "axis_of_b_in_HSE06": "0.74 -0.67 0.00", "quadrupole_coupling_eQVzz/h_MHz": {"HSE06": -36.7, "DD-PBE0": -36.5, "r²SCAN": -36.0, "PBEsol": -35.1}, "η_in_HSE06": 0.28}, {"nucleus": "⁹¹Zr", "count": 1, "place_Å": "-2.46 -0.39 -2.37", "from_the_nearest_atom_with_the_most_spin_Å": 2.13, "neighbours": "7 O at 2.06 to 2.28 Å", "spin_on_each_atom": {"HSE06": -0.009, "DD-PBE0": -0.009, "r²SCAN": -0.01, "PBEsol": -0.008}, "spin_in_its_sphere_in_HSE06": {"s": -0.002, "p": -0.001, "d": -0.008}, "isotropic_a_MHz": {"HSE06": 10.5, "DD-PBE0": 9.76, "r²SCAN": 10.1, "PBEsol": 8.15}, "axial_b_MHz": {"HSE06": 0.57, "DD-PBE0": 0.53, "r²SCAN": 0.52, "PBEsol": 0.35}, "principal_values_in_HSE06_MHz": [11.7, 10.3, 9.55], "axis_of_b_in_HSE06": "0.70 0.49 0.53", "quadrupole_coupling_eQVzz/h_MHz": {"HSE06": 20.5, "DD-PBE0": 20.1, "r²SCAN": 18.8, "PBEsol": 17.4}, "η_in_HSE06": 0.84}, {"nucleus": "⁹¹Zr", "count": 1, "place_Å": "-2.78 -2.46 0.25", "from_the_nearest_atom_with_the_most_spin_Å": 4.67, "neighbours": "7 O at 2.02 to 2.33 Å", "spin_on_each_atom": {"HSE06": 0.002, "DD-PBE0": 0.002, "r²SCAN": 0.003, "PBEsol": 0.003}, "spin_in_its_sphere_in_HSE06": {"s": 0.001, "p": 0.001, "d": 0.001}, "isotropic_a_MHz": {"HSE06": -7.17, "DD-PBE0": -7.48, "r²SCAN": -8.49, "PBEsol": -9.76}, "axial_b_MHz": {"HSE06": -1.17, "DD-PBE0": -1.24, "r²SCAN": -1.43, "PBEsol": -1.79}, "principal_values_in_HSE06_MHz": [-9.51, -6.04, -5.95], "axis_of_b_in_HSE06": "0.61 0.71 -0.34", "quadrupole_coupling_eQVzz/h_MHz": {"HSE06": -24.3, "DD-PBE0": -24.3, "r²SCAN": -24.2, "PBEsol": -24.1}, "η_in_HSE06": 0.19}], "agreement_between_methods": {"about": "Each is against HSE06. The overlap is 1 − Σ|s − s′|/Σ(|s| + |s′|) over all atoms, and is 1 where their spins are the same. The counts and the mean are over the shells above that have a principal value of 5 MHz or more in HSE06, and the mean is of the changes' sizes, in the principal value whose axis lies nearest to that of HSE06's largest. DD-PBE0 has nearly HSE06's share of exact exchange in this host, so their agreement is little test.", "DD-PBE0": {"overlap_of_the_atoms'_spins": 0.98, "shells_with_the_same_sign_of_a": "8 of 8", "same_strongest_shell": true, "mean_change_in_the_largest_principal_value_percent": 3}, "r²SCAN": {"overlap_of_the_atoms'_spins": 0.93, "shells_with_the_same_sign_of_a": "8 of 8", "same_strongest_shell": true, "mean_change_in_the_largest_principal_value_percent": 12}, "PBEsol": {"overlap_of_the_atoms'_spins": 0.83, "shells_with_the_same_sign_of_a": "8 of 8", "same_strongest_shell": true, "mean_change_in_the_largest_principal_value_percent": 18}}, "host_crystal": {"space_group": "P2_1/c", "primitive_cell_Å": ["5.1534 0.0000 -0.0098", "0.0000 5.2249 0.0000", "-0.8617 0.0000 5.2606"], "supercell_matrix": [[-1, -2, -1], [1, -2, 1], [-2, 1, 1]], "nearest_image_Å": 12.5}, "run_times": ["a rough start in PBEsol or PBEsol+U, an HSE06 relaxation, and the couplings in HSE06 and then in the three other methods, in VASP (144 atoms): 8,270 s on 16 vCPUs (AMD EPYC)."]}